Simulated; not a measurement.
{"formula": "LaRu3Ga2", "space_group": "P6/mmm", "property": "plasma frequency and Fermi velocity", "method": {"name": "r²SCAN", "program": "The DFT code and BoltzTraP2 26.3.1", "known_error": "In our tests on 28 metals, its plasma frequencies missed the measured ones by 13% in the median and were mostly too high, most of all in the magnets Fe and FeSn, at 1.7 and 2.6 times the measured."}, "notes": ["BoltzTraP2 interpolated the bands from 171 irreducible k-points. The sums over the Fermi surface are at 300 K, without spin–orbit coupling. The plasma frequency is Drude's, unscreened. All electrons are taken to have one mean free path λ, which isn't calculated. Correlations that make electrons heavier are left out.", "These are the figures of the magnetic order that is given, and can change much with that order.", "The remaining notes are on the crystal's structure and ground state.", "r²SCAN can give a metal moments that are too large, or that the real one lacks, and can choose the wrong order."], "caution": "The crystal's structure or ground state is in some doubt; see the notes after the results.", "values": {"plasma_frequency_eV": 5.3, "rms_fermi_velocity_1e5_m_per_s": 5.22, "resistivity_times_mean_free_path_1e-16_ohm_m2": 10.1, "lowest_plasma_frequency_eV": 4.36, "highest_plasma_frequency_eV": 6.8, "resistivity_times_mean_free_path_along_best_axis_1e-16_ohm_m2": 7.05, "resistivity_times_mean_free_path_along_worst_axis_1e-16_ohm_m2": 12.8, "spin_polarisation_of_current_percent": 16}, "structure": {"cell": {"a": 5.509, "c": 4.028}, "sites": [["La", "1a", 0, 0, 0], ["Ru", "3g", 0.5, 0, 0.5], ["Ga", "2c", "1/3", "2/3", 0]], "relaxed_in": "r²SCAN", "starting_structure": "a calculated one from the Alexandria database"}, "ground_state": {"method": "r²SCAN", "program": "dft", "energy_above_hull_meV_per_atom": 59, "magnetic_order": "ferromagnetic"}, "notes_on_the_results": {"notes": ["The plasma frequency is 4.36 eV in the ab plane and 6.80 along c, with a root mean square of 5.30.", "The resistivity times λ is 12.8 × 10⁻¹⁶ Ω m² in the ab plane and 7.05 along c, with a harmonic mean of 10.1.", "The mean plasma frequency is 4.04 eV for the majority spin and 3.43 eV for the minority spin, which add in squares. In these sums the two spins have 0.28 and 0.41 states per eV and atom, with root-mean-square velocities of 6.23 and 4.38 × 10⁵ m/s. With one relaxation time, the current's spin polarisation is 16%, in favour of the majority spin.", "The remaining notes are on the crystal's structure and ground state.", "The ground state leaves out spin–orbit coupling, which is strong on Ru, and can change or remove the moments, and with them the order and any gap."]}, "run_times": {"this_property": ["r²SCAN single point with band energies (6 atoms, 972 k-points, bands at 84 k-points, spin-polarised): 25 s on 4 vCPUs (AMD EPYC).", "r²SCAN single point with band energies, 2 runs (6 atoms, 972 k-points, spin-polarised): 11 s (bands at 171 k-points) and 19 s (bands at 320 k-points) on 16 vCPUs (AMD EPYC).", "BoltzTraP2, band interpolation and Boltzmann transport, 2 runs (6 atoms, 14 bands): 22 s (84 irreducible k-points) and 25 s (171 irreducible k-points) on 4 vCPUs (AMD EPYC).", "Together these used 13 vCPU-minutes."]}}